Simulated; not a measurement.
{"formula": "Ca2Rh3IrP4", "space_group": "P-4m2", "property": "band gap", "method": {"name": "HSE06, without phonons or spin–orbit coupling, but for the values that name the coupling", "program": "dft", "known_error": "In our tests HSE06 closed several narrow gaps, of up to 0.3 eV, and an optical one of 0.75 eV. A zero can also be false where the real crystal has a lower symmetry."}, "structure": {"cell": {"a": 4.091, "c": 9.576}, "sites": [["Ca", "2g", 0, 0.5, 0.2612], ["Rh", "1a", 0, 0, 0], ["Rh", "2g", 0, 0.5, 0.6167], ["Ir", "1b", 0.5, 0.5, 0], ["P", "1c", 0.5, 0.5, 0.5], ["P", "1d", 0, 0, 0.5], ["P", "2g", 0, 0.5, 0.8632]], "relaxed_in": "r²SCAN", "starting_structure": "a calculated one from the Alexandria database"}, "values": {"band_gap_eV": 0.0, "band_gap_with_spin_orbit_eV": 0.0}, "ground_state": {"method": "r²SCAN", "program": "dft", "energy_above_hull_meV_per_atom": 88, "band_gap_eV": 0.0, "band_gap_with_spin_orbit_eV": 0.0, "magnetic_order": "none"}, "notes_on_the_results": {"notes": ["When HSE06 is made self-consistent with spin–orbit coupling, there is still no gap."]}, "run_times": {"this_property": ["HSE06 single point with band energies (10 atoms, 147 k-points, bands at 9 k-points): 37 s on 16 vCPUs (AMD EPYC).", "r²SCAN+SOC single point with band energies (10 atoms, 192 k-points, with a search for the band edges over many further k-points): 17 s on 16 vCPUs (AMD EPYC).", "HSE06+SOC single point with band energies (10 atoms, 147 k-points, bands at 3 k-points): 2.8 min on 32 vCPUs (AMD EPYC).", "Together these used 1.7 vCPU-hours."]}}